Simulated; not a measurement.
{"material": "amorphous Mg₀.₆La₀.₄O₁.₂ on monolayer MoS₂", "family": "amorphous insulators on monolayer channels", "design": {"channel": "MoS2", "host": "Mg", "guest": "La", "share": 0.4, "nitrogen": 0}, "what": "one cell of amorphous Mg₀.₆La₀.₄O₁.₂", "formula": "La20Mg30O60", "method": "Quenched from the melt with the learned potential PET-MAD, which also gave the vibrations, and relaxed with its cell in r²SCAN (our DFT code). The gap with vibrations is from one snapshot, so its difference from the gap at rest is noisy. A gap is at Γ. It passes over one filled level for every 20 anions, and up to as many empty ones that are spread over fewer than ten atoms. The optical permittivity is from r²SCAN in VASP.", "check_against_measurements": {"summary": "This method failed its check, against 20 barriers for holes by photoemission on MoS₂ and WS₂ of one or more layers. A change of insulator was 1.31 eV off (root mean square), where 0.5 was allowed and predicting no change gives 1.28. The values were 1.0 eV off, and the worst, one each of TiO₂ and ZnO, 2.5 eV. Three changes of channel on silica were 0.95 eV off, against 0.57. Six conduction edges by internal photoemission were from 0.4 eV too low to 1.4 eV too high. These figures are from before hydrogen was tethered to the anions in the melt. The channel's gap, which the barrier for electrons subtracts, is unchecked, as are the density, the permittivity and the bonds.", "properties": {}}, "caveats": ["By our own rule, a cell is partly crystallised if its cations' strongest Bragg peak is over half a perfect crystal's. Glassy ones have 0.15 to 0.4 of it, and some lie between.", "The hybrid's gaps of these glasses can miss those of real films by about 2 eV either way. Silica's is 9.9 eV against a measured 8.9 (Afanas'ev and Stesmans, 2000)."], "quench_ps": 13.8, "partly_crystallised": false, "density_g_cm3": 4.67, "optical_permittivity_zz": 3.56, "gap_ev": {"r2scan": 3.607, "hse06": 4.55, "dielectric_dependent_pbe0": 5.551, "dielectric_dependent_pbe0_with_vibrations": 5.136}, "cations": {"La": {"anions_around": 6.45, "median_bond_angstrom": 2.453}, "Mg": {"anions_around": 4.567, "median_bond_angstrom": 2.023}}, "largest_force_left_ev_angstrom": 0.015, "structure_from_learned_potential": {"lattice_angstrom": [[11.661, 0.0, 0.0], [0.0, 11.661, 0.0], [0.0, 0.0, 11.661]], "sites_fractional": [["La", 0.5495, 0.644, 0.7757], ["O", 0.072, 0.6095, 0.4111], ["Mg", 0.1826, 0.3722, 0.471], ["La", 0.0527, 0.8172, 0.3772], ["O", 0.69, 0.217, 0.9866], ["O", 0.8884, 0.0932, 0.9011], ["O", 0.4793, 0.7121, 0.167], ["Mg", 0.9513, 0.5931, 0.1428], ["Mg", 0.8142, 0.8093, 0.6743], ["O", 0.7886, 0.1185, 0.179], ["Mg", 0.4095, 0.7271, 0.317], ["O", 0.009, 0.197, 0.1208], ["O", 0.0703, 0.8311, 0.913], ["O", 0.4231, 0.1932, 0.9154], ["Mg", 0.3172, 0.9554, 0.3811], ["La", 0.5746, 0.949, 0.6354], ["Mg", 0.1286, 0.8111, 0.07], ["O", 0.3096, 0.582, 0.29], ["La", 0.6922, 0.012, 0.9568], ["Mg", 0.7825, 0.8678, 0.4501], ["O", 0.7164, 0.2688, 0.431], ["La", 0.9894, 0.6089, 0.6169], ["La", 0.5338, 0.3506, 0.9764], ["O", 0.2128, 0.3115, 0.0306], ["Mg", 0.0057, 0.6801, 0.8822], ["O", 0.6509, 0.5074, 0.3108], ["O", 0.3845, 0.1056, 0.4359], ["O", 0.117, 0.6242, 0.126], ["O", 0.6781, 0.4529, 0.0797], ["Mg", 0.4063, 0.1241, 0.2666], ["Mg", 0.8746, 0.8393, 0.1915], ["O", 0.7569, 0.8364, 0.0765], ["O", 0.0338, 0.9008, 0.1793], ["O", 0.896, 0.7627, 0.5175], ["La", 0.1906, 0.9711, 0.628], ["La", 0.0558, 0.4196, 0.9736], ["O", 0.4093, 0.4146, 0.1417], ["Mg", 0.556, 0.1812, 0.4424], ["O", 0.7959, 0.9653, 0.5957], ["O", 0.5795, 0.0635, 0.7871], ["O", 0.3489, 0.0784, 0.6915], ["Mg", 0.1588, 0.1419, 0.379], ["La", 0.3839, 0.9968, 0.8918], ["O", 0.1256, 0.3233, 0.8183], ["O", 0.6538, 0.7675, 0.6287], ["La", 0.0343, 0.2525, 0.6731], ["La", 0.7062, 0.3703, 0.6084], ["Mg", 0.0427, 0.0029, 0.886], ["Mg", 0.1487, 0.5447, 0.2768], ["O", 0.6678, 0.7991, 0.3418], ["La", 0.2776, 0.6331, 0.5109], ["O", 0.2774, 0.7969, 0.3925], ["O", 0.1679, 0.7655, 0.6356], ["Mg", 0.2195, 0.45, 0.74], ["Mg", 0.4206, 0.8608, 0.1171], ["La", 0.7172, 0.3224, 0.2301], ["O", 0.6717, 0.6415, 0.9294], ["Mg", 0.2644, 0.2441, 0.878], ["O", 0.8284, 0.2105, 0.6823], ["O", 0.469, 0.6384, 0.4417], ["O", 0.3458, 0.3258, 0.7397], ["O", 0.1544, 0.984, 0.4344], ["O", 0.6424, 0.0338, 0.4375], ["O", 0.2922, 0.8085, 0.0251], ["O", 0.6719, 0.3956, 0.8175], ["O", 0.5751, 0.5137, 0.6173], ["O", 0.8803, 0.686, 0.2578], ["O", 0.0312, 0.0429, 0.7138], ["O", 0.4299, 0.8291, 0.7613], ["O", 0.9928, 0.1751, 0.355], ["O", 0.931, 0.4469, 0.2322], ["Mg", 0.1627, 0.1522, 0.0773], ["Mg", 0.4317, 0.4254, 0.6339], ["O", 0.5183, 0.9625, 0.0358], ["Mg", 0.8562, 0.0374, 0.7402], ["Mg", 0.0184, 0.3056, 0.2523], ["Mg", 0.2736, 0.3226, 0.1818], ["O", 0.1237, 0.568, 0.8376], ["O", 0.883, 0.3498, 0.9365], ["Mg", 0.77, 0.4917, 0.9367], ["Mg", 0.3428, 0.2099, 0.5666], ["O", 0.8865, 0.6892, 0.7673], ["O", 0.1742, 0.2128, 0.5325], ["O", 0.8679, 0.948, 0.3318], ["O", 0.2491, 0.1582, 0.2255], ["O", 0.1641, 0.377, 0.3014], ["O", 0.52, 0.2565, 0.5941], ["O", 0.4109, 0.584, 0.9101], ["La", 0.4584, 0.4487, 0.3362], ["La", 0.6688, 0.6479, 0.1454], ["O", 0.5322, 0.2349, 0.278], ["O", 0.1914, 0.0791, 0.9294], ["Mg", 0.9479, 0.0654, 0.2253], ["O", 0.4296, 0.952, 0.2573], ["La", 0.6405, 0.9707, 0.2475], ["O", 0.775, 0.8953, 0.8169], ["La", 0.6626, 0.6382, 0.4722], ["La", 0.8321, 0.1168, 0.4672], ["Mg", 0.9077, 0.5538, 0.3659], ["La", 0.266, 0.7187, 0.8151], ["O", 0.3432, 0.4016, 0.4927], ["O", 0.3369, 0.5697, 0.688], ["O", 0.8383, 0.5101, 0.5163], ["O", 0.1093, 0.4409, 0.605], ["La", 0.3306, 0.5964, 0.0821], ["Mg", 0.7744, 0.2607, 0.8439], ["O", 0.8984, 0.6047, 0.9892], ["Mg", 0.4708, 0.195, 0.7487], ["Mg", 0.7937, 0.754, 0.9157], ["Mg", 0.8663, 0.1967, 0.0331]]}, "structure_after_r2scan": {"lattice_angstrom": [[11.985, -0.153, 0.361], [-0.153, 11.362, 0.098], [0.361, 0.098, 11.679]], "sites_fractional": [["La", 0.5408, 0.6515, 0.7869], ["O", 0.049, 0.6263, 0.4027], ["Mg", 0.1951, 0.3658, 0.4604], ["La", 0.0068, 0.8284, 0.3849], ["O", 0.6977, 0.1929, 0.995], ["O", 0.8929, 0.0946, 0.8992], ["O", 0.4817, 0.7071, 0.1818], ["Mg", 0.9492, 0.595, 0.138], ["Mg", 0.8069, 0.8079, 0.6639], ["O", 0.806, 0.1432, 0.2027], ["Mg", 0.4865, 0.782, 0.3475], ["O", 0.0153, 0.1975, 0.1171], ["O", 0.0815, 0.8264, 0.9098], ["O", 0.4162, 0.2015, 0.9089], ["Mg", 0.3348, 0.9618, 0.3962], ["La", 0.5155, 0.9439, 0.6175], ["Mg", 0.1286, 0.8112, 0.0699], ["O", 0.288, 0.5869, 0.3052], ["La", 0.6765, 0.0021, 0.9296], ["Mg", 0.7482, 0.8799, 0.4553], ["O", 0.71, 0.2751, 0.4337], ["La", 0.9852, 0.5975, 0.609], ["La", 0.5466, 0.3197, 0.9977], ["O", 0.2138, 0.3169, 0.0298], ["Mg", 0.9988, 0.6819, 0.8708], ["O", 0.6605, 0.5183, 0.3152], ["O", 0.3987, 0.1169, 0.4299], ["O", 0.1145, 0.6195, 0.1202], ["O", 0.6724, 0.4548, 0.0855], ["Mg", 0.4155, 0.1235, 0.2587], ["Mg", 0.8705, 0.843, 0.1787], ["O", 0.7499, 0.855, 0.0773], ["O", 0.0267, 0.9062, 0.1722], ["O", 0.8569, 0.7442, 0.5018], ["La", 0.1919, 0.9598, 0.6211], ["La", 0.0576, 0.4131, 0.9765], ["O", 0.409, 0.4131, 0.145], ["Mg", 0.5614, 0.1825, 0.4386], ["O", 0.8446, 0.9647, 0.5793], ["O", 0.5573, 0.0503, 0.7805], ["O", 0.347, 0.066, 0.6837], ["Mg", 0.1617, 0.1265, 0.3712], ["La", 0.3749, 0.9912, 0.9008], ["O", 0.1201, 0.3158, 0.8178], ["O", 0.6456, 0.7883, 0.6193], ["La", 0.042, 0.2426, 0.6681], ["La", 0.6975, 0.3596, 0.624], ["Mg", 0.0466, 0.0047, 0.8888], ["Mg", 0.133, 0.5467, 0.2801], ["O", 0.6491, 0.8033, 0.3408], ["La", 0.2855, 0.6557, 0.5013], ["O", 0.38, 0.8422, 0.4955], ["O", 0.149, 0.7559, 0.627], ["Mg", 0.2094, 0.4451, 0.7257], ["Mg", 0.424, 0.8592, 0.1289], ["La", 0.7316, 0.338, 0.2373], ["O", 0.6646, 0.6474, 0.9281], ["Mg", 0.2615, 0.2478, 0.8739], ["O", 0.8387, 0.2097, 0.6834], ["O", 0.4757, 0.6326, 0.4375], ["O", 0.3306, 0.317, 0.7201], ["O", 0.1703, 0.9577, 0.4189], ["O", 0.6487, 0.0295, 0.4458], ["O", 0.2936, 0.8151, 0.0431], ["O", 0.6822, 0.3816, 0.8317], ["O", 0.5728, 0.515, 0.6364], ["O", 0.87, 0.6881, 0.249], ["O", 0.0434, 0.0382, 0.7187], ["O", 0.4164, 0.824, 0.7709], ["O", 0.0032, 0.1597, 0.3557], ["O", 0.9314, 0.4456, 0.2366], ["Mg", 0.167, 0.1496, 0.0794], ["Mg", 0.4259, 0.4313, 0.6248], ["O", 0.5093, 0.9724, 0.0365], ["Mg", 0.8743, 0.0297, 0.7353], ["Mg", 0.0172, 0.3011, 0.2548], ["Mg", 0.2707, 0.324, 0.1798], ["O", 0.1067, 0.5612, 0.8252], ["O", 0.8797, 0.353, 0.9557], ["Mg", 0.7667, 0.4921, 0.941], ["Mg", 0.3438, 0.2144, 0.5619], ["O", 0.8843, 0.6854, 0.7582], ["O", 0.18, 0.1986, 0.5225], ["O", 0.8519, 0.9449, 0.3226], ["O", 0.2601, 0.1525, 0.2201], ["O", 0.1573, 0.374, 0.2983], ["O", 0.5212, 0.2554, 0.594], ["O", 0.386, 0.5948, 0.9066], ["La", 0.4595, 0.4704, 0.3265], ["La", 0.6705, 0.6574, 0.1493], ["O", 0.5606, 0.2056, 0.2552], ["O", 0.1923, 0.0771, 0.9323], ["Mg", 0.9528, 0.0646, 0.2247], ["O", 0.4418, 0.9426, 0.2691], ["La", 0.6553, 0.001, 0.2374], ["O", 0.788, 0.8919, 0.8095], ["La", 0.6669, 0.632, 0.4834], ["La", 0.8324, 0.1262, 0.4662], ["Mg", 0.8938, 0.5593, 0.3663], ["La", 0.2537, 0.7077, 0.8135], ["O", 0.3534, 0.3888, 0.4802], ["O", 0.3253, 0.5686, 0.674], ["O", 0.8325, 0.4962, 0.5211], ["O", 0.112, 0.4363, 0.5904], ["La", 0.3307, 0.6047, 0.0954], ["Mg", 0.794, 0.2545, 0.8527], ["O", 0.8866, 0.6219, 0.9918], ["Mg", 0.4604, 0.1917, 0.7436], ["Mg", 0.795, 0.7514, 0.9091], ["Mg", 0.8691, 0.1886, 0.0403]]}, "run_times": ["r²SCAN and HSE06 on the channel in our DFT code, 2 runs (3 to 12 atoms): 8 to 30 s each on 16 vCPUs (AMD EPYC, Intel Xeon).", "melt, quench and vibrations of the glass with PET-MAD, 6 runs (110 atoms): 2,169 to 2,348 s each on 4 vCPUs (AMD EPYC).", "r²SCAN relaxation of the glass in our DFT code, 6 runs (110 atoms): 108 to 551 s each on 16 vCPUs (AMD EPYC).", "levels of the glass in our DFT code, once with HSE06 and twice with dielectric-dependent PBE0, 6 runs (110 atoms): 311 to 497 s each on 16 vCPUs (AMD EPYC).", "melt and quench of the film with PET-MAD, 16 runs (133 atoms): 768 to 2,721 s each on 4 vCPUs (AMD EPYC, Intel Xeon).", "relaxation of the sheet on the film with PET-MAD and D3, 16 runs (169 atoms): 259 to 857 s each on 4 vCPUs (AMD EPYC, Intel Xeon).", "r²SCAN+rVV10 relaxation of the stack in our DFT code, 16 runs (169 atoms): 80 to 221 s each on 16 vCPUs (AMD EPYC, Intel Xeon)."]}